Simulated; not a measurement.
{"formula": "SrLu2F8", "space_group": "C2/m", "property": "relaxed structure and formation energy", "method": {"name": "r²SCAN", "program": "dft", "known_error": "On oxides and halides in our tests, it missed measured formation enthalpies by 0.07 eV per atom and volumes by 1% on average. Its competing phases and elements may have used any of our builds. Put on one zero, their energies agreed within 0.13 meV per atom in nine of ten, but about one magnetic run in fifty ended in another state."}, "notes": ["A learned potential took the relaxation's first steps, and DFT finished it. No distortion of lower symmetry was looked for, except any that an order of spins or orbitals brings, so the crystal may be unstable against one.", "The hull is built from a list of measured and predicted phases of these elements, in the same method. Most of those were relaxed by a learned potential and then loosely by DFT, which in a few left the potential's cell as it was.", "A label such as F1 counts that element's sites, in the structure's order.", "The formation energy is relative to fcc Sr (ferromagnetic in r²SCAN, unlike the real metal; the moments lower that metal by about 8 meV per Sr atom), hcp Lu (ferromagnetic in r²SCAN, unlike the real metal; the moments lower that metal by about 25 meV per Lu atom) and F₂ molecules.", "Our list of phases has no other structure of this formula, so none was compared.", "r²SCAN puts Lu's filled 4f levels above fluorine's 2p band, so a fluoride's gap can be too narrow in r²SCAN. In our tests two Lu fluorides' gaps lay 1.2 to 1.3 eV under those with Y in place of Lu, against 0.2 to 0.3 in HSE06.", "The gap of a halide in r²SCAN is typically 25 to 35% too narrow, by our tests."], "values": {"formation_energy_eV_per_atom": -4.359, "energy_above_hull_meV_per_atom": 10, "cohesive_energy_eV_per_atom": 5.95, "band_gap_eV": 7.46, "gap_is_direct": false, "least_direct_gap_eV": 7.61, "density_g_per_cm3": 7.01, "volume_Å3_per_atom": 12.7, "magnetic_order": "none", "dimensions_of_bonding": 3, "is_polar": false, "nearest_neighbours_Å": {"Lu–F": 2.2, "Sr–F": 2.53}, "neighbours": {"Sr": "12 F at 2.53 to 2.82 Å [SrF₁₂ cuboctahedron]", "Lu": "8 F at 2.20 to 2.26 Å", "F1": "2 Lu at 2.20 Å (142° apart) and 1 Sr at 2.53 Å", "F2": "2 Lu at 2.22 Å (108° apart) and 1 Sr at 2.58 Å", "F3": "2 Lu at 2.23 and 2.26 Å (111° apart) and 2 Sr at 2.76 and 2.82 Å"}, "shortest_distances_of_other_pairs_Å": {"Lu–Lu": 3.59, "Sr–Lu": 3.86}, "lowest_mixture_of_other_formulas": [{"formula": "Sr4Lu3F17", "space_group": "P1", "share_of_atoms": 0.545, "formation_energy_eV_per_atom": -4.35, "structure_is_from": "the Materials Project"}, {"formula": "LuF3", "space_group": "Pnma", "share_of_atoms": 0.455, "formation_energy_eV_per_atom": -4.392, "structure_is_by_analogy": true}], "energy_above_that_mixture_meV_per_atom": 10}, "structure": {"cell": {"a": 6.796, "b": 10.099, "c": 4.153, "beta": 101.27}, "sites": [["Sr", "2a", 0, 0, 0], ["Lu", "4h", 0, 0.3224, 0.5], ["F", "4g", 0, 0.2509, 0], ["F", "4i", 0.3833, 0, 0.2103], ["F", "8j", 0.1888, 0.1363, 0.5709]], "relaxed_in": "r²SCAN", "before_relaxation": {"source": "a calculated one, made by putting other elements into a structure from the Materials Project or the Crystallography Open Database and relaxing it with the learned potential PET-OMat", "space_group": "C2/m", "cell": {"a": 6.827, "b": 10.135, "c": 4.184, "beta": 100.45}, "sites": [["Sr", "2a", 0, 0, 0], ["Lu", "4h", 0, 0.3226, 0.5], ["F", "4g", 0, 0.2542, 0], ["F", "4i", 0.3861, 0, 0.2181], ["F", "8j", 0.1885, 0.1383, 0.5706]]}}, "notes_on_the_results": {"notes": ["Through its 12 F, Sr shares faces with 2 Sr and 4 Lu, edges with 4 Lu, and corners with 4 Lu. Through its 8 F, Lu shares faces with 2 Sr, edges with 2 Sr and 3 Lu, and corners with 2 Sr and 2 Lu.", "The relaxed crystal is itself among the listed phases, one from Alexandria.", "No moments survive from a start with parallel spins.", "The band gap is indirect, from the zone-boundary point k = (0, 1, 0) to Γ. The least direct gap lies at Γ. Here k is in the reciprocal axes of the conventional cell."]}, "run_times": {"relaxation_and_ground_state": ["The learned potential PET-MAD, first guess at the structure, which DFT may not use (11 atoms): 12 s on 4 vCPUs (AMD EPYC).", "r²SCAN single point, 2 runs (11 atoms): 14 s (80 k-points, spin-polarised) and 21 s (288 k-points) on 4 vCPUs (AMD EPYC).", "r²SCAN relaxation (11 atoms, 80 k-points, 5 steps): 10 s on 4 vCPUs (AMD EPYC).", "r²SCAN single point with band energies (11 atoms, 80 k-points, bands at 129 k-points): 9 s on 16 vCPUs (AMD EPYC).", "r²SCAN single point with band energies (11 atoms, 80 k-points, bands at 10 k-points): 9 s on 4 vCPUs (Intel Xeon).", "Together these used 6.8 vCPU-minutes."]}}